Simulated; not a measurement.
{"formula": "Fe2TiSb", "space_group": "Fm-3m", "property": "relaxed structure and formation energy", "method": {"name": "r²SCAN", "program": "dft", "known_error": "On magnetic metals in our tests, it missed measured formation enthalpies by 0.08 eV per atom and volumes by 2% on average. Its competing phases and elements may have used any of our builds. Put on one zero, their energies agreed within 0.13 meV per atom in nine of ten, but about one magnetic run in fifty ended in another state."}, "notes": ["A learned potential took the relaxation's first steps, and DFT finished it. No distortion of lower symmetry was looked for, except any that an order of spins or orbitals brings, so the crystal may be unstable against one.", "The values with spin–orbit coupling rest on a further run, with no atom moved and the spins started along c. All the others leave it out.", "The hull is built from a list of measured and predicted phases of these elements, in the same method. Most of those were relaxed by a learned potential and then loosely by DFT, which in a few left the potential's cell as it was.", "In our tests the cohesive energies of 22 transition metals missed by 0.4 eV per atom on average, and a compound carries its elements' errors in proportion.", "The states at the Fermi level are averaged over about 0.1 eV.", "Our list of phases has no other structure of this formula, so none was compared.", "The relaxed crystal is itself among the listed phases, one from the Materials Project.", "r²SCAN puts the magnetic metals Cr, Fe and Co too low in energy beside many of their compounds, so one that has been made can seem unstable, most of all where that element is among its competing phases. In our tests, the formation energies of CoSb, Co₂P, Zr₂Co, HfCo₂, FeGe, FeSi and Cr₃Si lay about 0.1 to 0.2 eV per atom above measured ones, but those of Pt's alloys with Cr or Fe (CrPt₃, FePt, FePt₃ and Fe₃Pt) lay about as far below.", "r²SCAN can give a metal moments that are too large, or that the real one lacks, and can choose the wrong order."], "caution": "Some of these results are doubtful; see the notes after them.", "structure": {"cell": {"a": 6.065}, "sites": [["Fe", "8c", 0.25, 0.25, 0.25], ["Ti", "4a", 0, 0, 0], ["Sb", "4b", 0.5, 0.5, 0.5]], "relaxed_in": "r²SCAN", "before_relaxation": {"source": "a calculated one from the Open Quantum Materials Database", "space_group": "Fm-3m", "cell": {"a": 6.022}, "sites": [["Fe", "8c", 0.25, 0.25, 0.25], ["Ti", "4a", 0, 0, 0], ["Sb", "4b", 0.5, 0.5, 0.5]]}}, "values": {"formation_energy_eV_per_atom": -0.146, "energy_above_hull_meV_per_atom": 137, "cohesive_energy_eV_per_atom": 4.29, "band_gap_eV": 0.0, "states_at_fermi_level_per_eV_per_atom": 0.29, "unenhanced_sommerfeld_coefficient_mJ_per_K2_per_mol_of_atoms": 0.67, "density_g_per_cm3": 8.38, "volume_Å3_per_atom": 13.94, "magnetic_order": "antiferromagnetic", "kind_of_order_is_decided_in_this_method": true, "net_moment_μB_per_formula_unit": 0.0, "formation_energy_with_spin_orbit_eV_per_atom": -0.143, "band_gap_with_spin_orbit_eV": 0.0, "states_at_fermi_level_with_spin_orbit_per_eV_per_atom": 0.29, "dimensions_of_bonding": 3, "is_polar": false, "nearest_neighbours_Å": {"Fe–Sb": 2.63, "Fe–Ti": 2.63}, "neighbours": {"Fe": "4 Ti at 2.63 Å, 4 Sb at 2.63 Å and 6 Fe at 3.03 Å", "Ti": "8 Fe at 2.63 Å and 6 Sb at 3.03 Å", "Sb": "8 Fe at 2.63 Å and 6 Ti at 3.03 Å"}, "lowest_mixture_of_other_formulas": [{"formula": "TiSb", "space_group": "P6_3/mmc", "share_of_atoms": 0.5, "formation_energy_eV_per_atom": -0.567, "structure_is_from": "the Materials Project"}, {"formula": "Fe", "share_of_atoms": 0.5}], "energy_above_that_mixture_meV_per_atom": 137}, "notes_on_the_results": {"notes": ["The formation energy is relative to ferromagnetic bcc Fe, ω-Ti (lower in r²SCAN than its usual form) and rhombohedral Sb.", "In its magnetic order, a distortion strains the crystal by up to 2.4%, which is averaged out in the structure that is given.", "Its electrons could fill whole bands, but these overlap the next by at least 1.78 eV."]}, "run_times": {"relaxation_and_ground_state": ["The learned potential PET-OMat, first guess at the structure, which DFT may not use (4 atoms): 9 s on 4 vCPUs (AMD EPYC).", "r²SCAN single point, 3 runs (4 atoms, spin-polarised): from 10 s (6×6×6 k-mesh) to 17 s (864 k-points, light settings) on 4 vCPUs (Intel Xeon), summing to 39 s.", "r²SCAN relaxation (4 atoms, 9×9×9 k-mesh, spin-polarised, 6 steps): 21 s on 4 vCPUs (Intel Xeon).", "r²SCAN relaxation, 3 runs (spin-polarised): from 10 s (4 atoms, 15×15×15 k-mesh, 4 steps) to 14 s (8 atoms, 360 k-points, 6 steps) on 16 vCPUs (Intel Xeon), summing to 36 s.", "r²SCAN single point, 16 runs: from 5 s (4 atoms, 9×9×9 k-mesh, light settings) to 59 s (8 atoms, 768 k-points, spin-polarised) on 4 vCPUs (Intel Xeon), summing to 5.6 min.", "r²SCAN single point with band energies (8 atoms, 768 k-points, bands at 193 k-points, spin-polarised): 10 s on 16 vCPUs (AMD EPYC).", "r²SCAN single point with density of states (8 atoms, 245 k-points, 1,960-point k-mesh for the density of states, spin-polarised): 11 s on 16 vCPUs (Intel Xeon).", "r²SCAN+SOC single point with density of states (8 atoms, 245 k-points, 1,960-point k-mesh for the density of states): 33 s on 16 vCPUs (Intel Xeon).", "Together these used 51 vCPU-minutes."]}}